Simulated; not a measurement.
{"formula": "Ba3InBi", "space_group": "C2/m", "property": "orbital make-up of the electronic states", "method": {"name": "r²SCAN+rVV10, with Löwdin's projections of the states", "program": "our DFT code", "known_error": "In our tests on 61 crystals, our DFT code and VASP agreed within 0.05 eV on a centre and 1 point on a share nine times in ten, but another choice of orbitals often changes a share by 10 to 60% of itself, and typically moves a centre by 0.1 eV, or by 0.3 for an early metal's d and 0.7 for a metal's p."}, "notes": ["Our DFT code projects the states on free atoms' orbitals, made orthogonal by Löwdin's method, and our own script averages over energy, so counts and shares are approximate.", "A shell's centre is the mean energy of the middle 80% of its filled states, over all its element's atoms, and its marks are the means around their 10% and 90% points. Its count includes its share of the bonds, so a formally empty shell has one too.", "Energies are from the Fermi level, and states are counted down to −17 eV. A shell may have gaps between its marks, so its centre is a mean and needn't be a level. Weight in a distant band can pull a mark far out, and the centre too.", "Densities of states are of both spins, and are converged to about 5%, except beside narrow peaks and in dips. Those at the Fermi level are averaged over about 0.1 eV, so beside a steep edge they take in its tail.", "The rest of the states lies in shells that aren't named, such as most elements' outer s, or in no orbital, as between the atoms. Most metals' empty p shells aren't projected on, so their neighbours' counts and shares take in part of that weight.", "The empty d shell of Ba is projected on for the shares, and not for the counts.", "The d shell of Ba is wide enough to take in part of the neighbours' states, so its weight at the Fermi level can be too high.", "These states are calculated without spin–orbit coupling, which would split Ba 5p, Bi 6p and In 5p."], "values": {"filled_shells": {"Ba 5p": {"electrons_per_atom": 6.0, "centre_eV": -14.26, "lower_mark_eV": -14.8, "upper_mark_eV": -13.8}, "In 5s": {"electrons_per_atom": 1.5, "centre_eV": -4.82, "lower_mark_eV": -5.8, "upper_mark_eV": -3.3}, "In 5p": {"electrons_per_atom": 3.1, "centre_eV": -0.81, "lower_mark_eV": null, "upper_mark_eV": -0.1}, "Bi 6s": {"electrons_per_atom": 1.9, "centre_eV": -10.12, "lower_mark_eV": -10.5, "upper_mark_eV": -9.9}, "Bi 6p": {"electrons_per_atom": 4.8, "centre_eV": -1.66, "lower_mark_eV": -2.4, "upper_mark_eV": -0.6}}, "states_at_the_fermi_level_per_eV_per_atom": 0.84, "mean_states_per_eV_per_atom_in_ranges_from_the_fermi_level": {"−1.5 to 0 eV": 0.79, "−0.3 to 0 eV": 0.93, "0 to 0.3 eV": 0.52, "0 to 1.5 eV": 0.71}, "shares_at_the_fermi_level_percent": {"Ba 5d": 47, "In 5p": 34, "Bi 6p": 11, "the rest": 7}, "states_at_the_fermi_level_per_eV_per_atom_of_its_element": {"Ba 5d": 0.66, "In 5s": 0.018, "In 5p": 1.44, "Bi 6s": 0.018, "Bi 6p": 0.45}}, "structure": {"cell": {"a": 12.726, "b": 5.427, "c": 12.291, "beta": 98.31}, "sites": [["Ba", "4i", 0.0966, 0, 0.3959], ["Ba", "4i", 0.2602, 0, 0.7275], ["Ba", "4i", 0.4021, 0, 0.0984], ["In", "4i", 0.4082, 0, 0.4109], ["Bi", "4i", 0.123, 0, 0.1114]], "relaxed_in": "r²SCAN+rVV10", "starting_structure": "a calculated one from the Alexandria database"}, "ground_state": {"method": "r²SCAN+rVV10", "program": "our DFT code", "energy_above_hull_meV_per_atom": 123, "magnetic_order": "none"}, "notes_on_the_results": {"notes": ["Part of In 5p lies far down, among the s bands, which pull its lower mark down to −4.5 eV, so that isn't given as a value.", "Within 1.5 eV of the Fermi level the density of states, per eV and atom and averaged over about 0.1 eV, is highest (1.29) at +1.45 eV. Within 1.5 eV of the Fermi level it is lowest (0.17) at +0.45 eV."]}, "run_times": {"this_property": ["Our DFT code, r²SCAN+rVV10 single point with density of states, 2 runs (10 atoms, 147 k-points, 1,014-point k-mesh for the density of states): 46 to 50 s each on 16 vCPUs (AMD EPYC).", "Of these, the runs added for the analysis of the shells (methods run: r²SCAN+rVV10) used 13 vCPU-minutes.", "Of these, the runs added for the analysis of the Fermi level (methods run: r²SCAN+rVV10) used 12 vCPU-minutes.", "A calculation may also rest on runs that weren't added for it."]}}